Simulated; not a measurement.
{"material": "amorphous Ge₃₆Si₉Se₅₅", "family": "chalcogenide glasses", "design": {"Ge": 36, "As": 0, "Sb": 0, "Si": 9, "Ga": 0, "chalcogens": {"Se": 100}}, "nominal_atomic_percent": {"Ge": 36, "Si": 9, "Se": 55.0}, "method": "A learned potential (a NEP fitted to r²SCAN-D3) cooled 16 melts of about 400 atoms from 1400 K at 0.5 K/ps in LAMMPS. The melts were cooled under 0.1 GPa, which was then released. The densities and neighbours are the potential's, at 300 K, over the 16 that stayed amorphous. The mean coordination counts an atom's neighbours, which lie within 1.18 times the sum of the covalent radii. The neighbours are counted in the same way. The rest are means over small cells, which the potential quenched faster. r²SCAN-D3 in the DFT code relaxed the atoms without spin, in a cell whose volume the potential had set, and HSE06 was run on the result. A gap lies between a cell's highest filled and lowest empty levels at Γ. The gap without tail states leaves about four orbitals per hundred atoms out of each band. The formation energy is from the elements' crystals, with no correction. The quench is many orders of magnitude faster than any real melt's, and the glass has no hydrogen or pores, so a deposited film may be denser or lighter. This composition may crystallise or unmix when it is really melted. In tests r²SCAN-D3 lowered the potential's resting cells by 20 to 75 meV/atom, so the potential's structures are approximate.", "check_against_measurements": {"summary": "This method's density was compared with 44 bulk chalcogenide glasses. It was 5% low on average and 12% low at worst, and a change between any two was off by 4.4% (root mean square). Between like glasses of one series it did no better than keeping the volume of an atom constant. The error follows the composition, for a reason that is unchecked. Ge–As–Se glasses with at most 25% Ge and at least 60% Se were 6 to 10% too light and GeS₂ 12%, while selenides with 33 to 40% Ge were within 2%, glasses with Ga within about 3%, and tellurides 0 to 5% too light. The number density is the same quantity over the known mean mass, so it has the same errors. No deposited film was compared, and nor was any gap, formation energy or coordination number.", "properties": {"density": {"bar": "met", "least_change_taken_as_resolved": "13%"}, "number density": {"bar": "met", "least_change_taken_as_resolved": "13%"}}}, "density_g_per_cm3": {"mean": 4.279, "standard_error": 0.01}, "atoms_per_nm3": {"mean": 35.737, "standard_error": 0.087}, "mean_coordination": {"mean": 2.91, "standard_error": 0.006}, "formation_energy_ev_per_atom": {"mean": -0.206, "standard_error": 0.002}, "r2scan_gap_ev": {"mean": 1.022, "standard_error": 0.067}, "r2scan_gap_without_tail_states_ev": {"mean": 1.725, "standard_error": 0.049}, "hse06_gap_ev": {"mean": 1.375, "standard_error": 0.07}, "hse06_gap_without_tail_states_ev": {"mean": 2.142, "standard_error": 0.052}, "each_glass_density_g_per_cm3": [4.245, 4.305, 4.303, 4.34, 4.261, 4.317, 4.304, 4.217, 4.228, 4.299, 4.209, 4.282, 4.3, 4.292, 4.334, 4.229], "neighbours": {"Ge": {"Ge": {"number": 0.907, "distance_angstrom": 2.565}, "Si": {"number": 0.015, "distance_angstrom": 2.427}, "Se": {"number": 2.59, "distance_angstrom": 2.514}}, "Si": {"Ge": {"number": 0.059, "distance_angstrom": 2.427}, "Si": {"number": 0.01, "distance_angstrom": 2.36}, "Se": {"number": 3.931, "distance_angstrom": 2.292}}, "Se": {"Ge": {"number": 1.695, "distance_angstrom": 2.514}, "Si": {"number": 0.643, "distance_angstrom": 2.292}}}, "small_cells": {"asked": 6, "relaxed": 6, "with_hse06": 6, "whose_relaxation_ended_early": 0, "with_crystalline_order": 0}, "run_times": ["a learned potential's quench at 0.5 K/ps in LAMMPS, 4 melts to a run, 4 runs (400 atoms): 8,137 to 8,272 s each on 4 vCPUs (AMD EPYC).", "a learned potential's quench of 6 small cells in LAMMPS (80 atoms): 290 s on 4 vCPUs (AMD EPYC).", "r²SCAN-D3 relaxation, 6 runs (78 to 80 atoms): 69 to 456 s each on 16 vCPUs (AMD EPYC, Intel Xeon).", "r²SCAN-D3 single point, 6 runs (78 to 80 atoms): 8 to 24 s each on 16 vCPUs (AMD EPYC, Intel Xeon).", "HSE06 single point, 6 runs (78 to 80 atoms): 25 to 59 s each on 16 vCPUs (AMD EPYC, Intel Xeon)."]}